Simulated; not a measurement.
{"formula": "Na2PtSe2", "space_group": "Cmc2_1", "property": "point defect", "of": {"defect": "interstitial Pt"}, "method": {"name": "DD-RSH-CAM supercell at one k-point, with the atoms held where r²SCAN left them after a search in PBEsol, and corrected for its size", "program": "VASP 6.6.1, with our DFT code for the band gap and the permittivities, our DFT code for the step to the valence-band top, and pydefect 0.10.1 for the correction", "known_error": "This sort of defect wasn't checked systematically, but donors' levels deeper than 0.1 eV were 0.4 eV from measured ones on average, and anion vacancies' 0.2 eV. Any check of this hybrid's levels against measurement, here or in the notes, used r²SCAN's step from the supercell's highest filled level to the valence-band top. None was repeated with the hybrid's own step, which is used here. That step is calculated in our DFT code, and is taken to be the same in VASP."}, "notes": ["Charges from +4 to 0 were calculated, in a supercell of 50 atoms whose images lie 10.7 Å apart. There, at one mean-value k-point, away from Γ, VASP relaxed nine defect structures with PBEsol, and then, with r²SCAN, the best at each charge that the defect held. A relaxation stops, often at its first step in the second functional, once it is predicted to gain under 4 meV more in the first or 8 meV in the second, and that gain is counted. One that runs out of steps may have up to 50 meV left. The size correction (after Kumagai and Oba) uses a static permittivity of 7.9 to 16.2 by axis.", "Each charge's spin was chosen at a k-point that splits degenerate levels, and in PBEsol unless another came close there, so a higher one may be the true one. Only its likeliest places were calculated, so a lower one may have been missed. Only the nearest neighbours are listed, so longer bonds may be left out.", "The remaining notes are on the crystal's structure and ground state.", "The gap in r²SCAN is typically 20 to 30% too narrow, by our tests."], "caution": "Some of these results are doubtful; see the notes after them.", "values": {"host_band_gap_eV": 2.38, "stable_charges": [1, 0], "further_charges_may_be_stable": true, "transition_levels": [{"charges": "+1/0", "above_valence_band_eV": 0.66, "below_conduction_band_eV": 1.72}]}, "structure": {"cell": {"a": 3.709, "b": 10.748, "c": 11.309}, "sites": [["Na", "4a", 0, 0.0618, 0], ["Na", "4a", 0, 0.3253, 0.2287], ["Pt", "4a", 0, 0.3632, 0.882], ["Se", "4a", 0, 0.0511, 0.2611], ["Se", "4a", 0, 0.2225, 0.503]], "relaxed_in": "r²SCAN", "starting_structure": "a calculated one from the Materials Project"}, "ground_state": {"method": "r²SCAN", "program": "our DFT code", "energy_above_hull_meV_per_atom": 0, "magnetic_order": "none"}, "notes_on_the_results": {"notes": ["VASP then ran DD-RSH-CAM on three of the defect's structures and on the perfect cell, with the atoms held. Those are the states that were stable in r²SCAN or might become so, with any other spin that lay lowest in PBEsol but that neither of the two could hold, and the hybrid hasn't tested any other charge. The valence-band top is the perfect cell's highest level, moved by DD-RSH-CAM's own step from its k-point to the true top, and the gap of 2.4 eV is DD-RSH-CAM's by our DFT code. These values leave out spin–orbit coupling, which narrows the ground state's gap by 0.02 eV. The step from the perfect cell's highest filled level to the valence-band top is 0.25 eV, by two DD-RSH-CAM runs in our DFT code on r²SCAN's structures: the perfect supercell at its one k-point, and the crystal's own cell on a k-mesh. Having only one k-point shifts that level, usually downwards through the exact exchange, and counting the step from it cancels that error. DD-RSH-CAM's share of exact exchange falls from 100% at short range to 15% at long range, which is the inverse of the crystal's electronic permittivity, and is half way between at 0.4 Å. Where a band edge is made of d levels whose shell isn't full, DD-RSH-CAM's gap can be far too wide: by 1 to 3 eV in the monoxides from MnO to NiO (Liu et al., 2020, J. Phys.: Condens. Matter 32, 015502). In our tests it is 0.7 eV too wide in TiO₂, whose shell is empty, and in LiCoO₂, whose cobalt has no moment, it is 6.5 eV where HSE06 gives 4.2.", "As the Fermi level rises through the gap, the defect's charge goes from +1 to 0. (+1/0) lies 0.66 eV above the valence-band top and 1.72 eV below the conduction-band bottom. No negative state was found to be stable in the gap.", "Counting from the valence-band top, the study from r²SCAN's energies, in HSE06's gap of 1.8 eV, has (+2/+1) at 0.08 eV; (+1/0) at 0.58 eV. That puts (+2/+1) 1.75 eV and (+1/0) 1.25 eV below HSE06's conduction-band bottom.", "At a charge of +1, with one unpaired electron and 47% of the atoms' spin on one Pt, it has 3 Se at 2.32 to 2.57 Å and 1 Pt at 2.74 Å. At a charge of 0, it has 3 Se at 2.33 to 2.60 Å and 2 Na at 2.83 Å.", "Where Pt has a partly filled d or f shell, its levels are less sure, since its structures and spins come from semilocal functionals, and a hybrid too can misplace such a shell. No run was made at a negative charge, since the search stops where PBEsol shows no level of the defect's own for more electrons, so such a state isn't ruled out.", "The remaining notes are on the crystal's structure and ground state.", "An estimate puts this formula's other structure higher. It rests on a stored DFT result in our DFT code's r²SCAN+rVV10, shifted by a fit to the scale of our DFT code's r²SCAN. Only the shift depends on a structure that a learned potential relaxed."]}, "run_times": {"this_property": ["Our DFT code, r²SCAN DFPT permittivity and Born charges with their ground state (10 atoms, 80 k-points, further k-points of its own for the field's response): 47 s on 16 vCPUs (AMD EPYC).", "Our DFT code, RPA@r²SCAN dielectric matrix at one q-point with its ground state (10 atoms, 3 k-points, 940 empty bands, 150 eV screening cutoff): 36 s on 16 vCPUs (Intel Xeon).", "Our DFT code, DD-RSH-CAM single point (10 atoms, 96 k-points): 1.7 min on 16 vCPUs (AMD EPYC).", "Our DFT code, DD-RSH-CAM's screened stand-in single point with band energies (10 atoms, 96 k-points, bands at 4 k-points): 4.1 min on 16 vCPUs (Intel Xeon).", "Our DFT code, r²SCAN single point (10 atoms, 48 k-points): 9 s on 4 vCPUs (AMD EPYC).", "Our DFT code, HSE06 single point with band energies (10 atoms, 96 k-points, bands at 4 k-points): 2.0 min on 16 vCPUs (AMD EPYC).", "Our DFT code, r²SCAN single point with band energies (10 atoms, 96 k-points, bands at 4 k-points): 14 s on 4 vCPUs (AMD EPYC).", "Our DFT code, r²SCAN DFPT Γ-point phonons, permittivity and Born charges with their ground state (10 atoms, 80 k-points, further k-points of its own for the field's response): 51 s on 16 vCPUs (AMD EPYC).", "pydefect, finite-size charge corrections, 11 runs: 2 to 4 s each on 4 vCPUs, summing to 24 s.", "Our DFT code, DD-RSH-CAM single point of the perfect supercell for the step to the valence-band top (50 atoms, 1 k-point): 39 s on 16 vCPUs (Intel Xeon).", "Our DFT code, DD-RSH-CAM single point with band edges for the step to the valence-band top (10 atoms, 105 k-points): 64 s on 16 vCPUs (Intel Xeon).", "Its runs, timed or not, include those on the perfect crystal, and the semilocal search for the defect's structures."]}}